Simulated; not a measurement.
{"formula": "Bi2Se3", "space_group": "Pnma", "property": "point defect", "of": {"defect": "As on Se's site", "site": ["Se", "4c", 0.3745, 0.25, 0.5531]}, "method": {"name": "r²SCAN+rVV10 supercell at one k-point, searched from several starting structures in PBEsol, corrected for its size, and set against HSE06's band edges", "program": "VASP 6.6.1, with our DFT code for the band edges and the permittivity, and pydefect 0.10.1 for the correction", "known_error": "Twenty-four acceptors' levels were 0.26 eV from measured ones on average, and mostly too deep; formation energies were 0.5 eV off for Schottky and Frenkel pairs, nearly all in halides, and a like calculation of neutral oxygen vacancies was 0.8 eV off."}, "notes": ["Charges from +3 to −1 were calculated, in a supercell of 60 atoms whose images lie 11.5 Å apart. There, at one mean-value k-point, away from Γ, VASP relaxed 16 defect structures with PBEsol, and then, with r²SCAN+rVV10, the best at each charge that the defect held. A relaxation stops, often at its first step in the second functional, once it is predicted to gain under 4 meV more in the first or 8 meV in the second, and that gain is counted. One that runs out of steps may have up to 50 meV left. The size correction (after Kumagai and Oba) uses a static permittivity of 19 to 109 by axis. Of three sites it is on the one that is lowest at a charge of −1, by 0.01 and 0.02 eV in PBEsol. Its other charges were started only there, and on another site its levels may differ.", "Only the nearest neighbours are listed, so longer bonds may be left out.", "The remaining notes are on the crystal's structure and ground state.", "A real form can lie above another if it is made at high pressure or temperature. DFT can also misrank two forms, as r²SCAN puts rutile above anatase, and hcp Co above bcc.", "Without spin–orbit coupling, the gap in r²SCAN+rVV10 of a compound of Pb, Bi or Po can be far wider than the real one, as it is in PbTe and Bi₂Te₃.", "With spin–orbit coupling a gap in r²SCAN+rVV10 is usually too narrow, so it needn't be nearer the real one than the gap without."], "caution": "The crystal's structure or ground state is in some doubt; see the notes after the results.", "values": {"host_band_gap_eV": 1.53, "stable_charges": [3, 1, -1], "transition_levels": [{"charges": "+3/+1", "above_valence_band_eV": 0.56, "below_conduction_band_eV": 0.97}, {"charges": "+1/-1", "above_valence_band_eV": 0.76, "below_conduction_band_eV": 0.77}], "formation_energy_with_fermi_level_at_valence_band_top_eV": {"+3": -1.18, "+2": -0.1, "+1": -0.06, "0": 0.94, "-1": 1.46}, "formation_energy_with_fermi_level_in_mid_gap_eV": 0.7, "growth_for_these_energies": {"favours_the_defect": "most", "chemical_potentials_from_elements_at_0_K_eV": {"As": 0.0, "Se": -0.65}, "in_equilibrium_with": ["elemental As", "solid BiAs (structure by analogy)"]}, "capture_of_a_carrier": {"charge_before": 0, "captures": "electron", "zero_phonon_line_eV": 1.01, "relaxation_energy_eV": 0.45, "mean_phonon_energy_meV": 12, "huang_rhys_factor": 39.0, "classical_barrier_to_nonradiative_capture_eV": 0.17, "emission_peak_if_radiative_eV": 0.56, "emission_width_at_300_K_eV": 0.36}}, "structure": {"cell": {"a": 11.963, "b": 4.121, "c": 11.541}, "sites": [["Bi", "4c", 0.0147, 0.25, 0.171], ["Bi", "4c", 0.3449, 0.25, 0.9614], ["Se", "4c", 0.0534, 0.25, 0.633], ["Se", "4c", 0.2161, 0.25, 0.3027], ["Se", "4c", 0.3745, 0.25, 0.5531]], "relaxed_in": "r²SCAN+rVV10", "starting_structure": "a measured one from the Crystallography Open Database"}, "ground_state": {"method": "r²SCAN+rVV10", "program": "our DFT code", "energy_above_hull_meV_per_atom": 11, "magnetic_order": "none"}, "notes_on_the_results": {"notes": ["Aligned by the mean electrostatic potential, HSE06's valence-band top lies 0.19 eV below r²SCAN+rVV10's, and its conduction-band bottom 0.08 eV above r²SCAN+rVV10's, whose gap is 1.26 eV with the supercell's settings. These values leave out spin–orbit coupling, which narrows the ground state's gap by 0.48 eV. Unless it is said below, a deep level stays put while those edges move, so its depth changes by that edge's shift.", "The level (+3/+1) takes more than one electron at once (negative U), and there the charge +2 lies 0.52 eV higher. The level (+1/−1) takes more than one electron at once (negative U), and there the charge 0 lies 0.24 eV higher.", "At a charge of −1, it has 5 Bi at 2.77 to 3.36 Å, where Se had 5 Bi at 2.80 to 3.50 Å. At a charge of +1, it has 1 Se at 2.46 Å and 2 Bi at 2.74 to 2.93 Å, where Se had 3 Bi at 2.80 to 3.08 Å (of which 1 Bi is now 4.11 Å away), and lies 0.9 Å off the site. At a charge of +3, it has 2 Se at 2.43 Å and 1 Bi at 2.83 Å, where Se had 3 Bi at 2.80 to 3.08 Å (of which 2 Bi are now 3.92 to 4.49 Å away), and lies 1.4 Å off the site, and one Se atom has moved 1.2 Å towards the defect's site.", "At a charge of 0 the defect can capture an electron from the conduction-band bottom, which frees 1.01 eV. The atoms then move, by 6.4 amu^½ Å in mass-weighted distance, and give 0.45 eV to phonons, so the emission peaks at 0.56 eV. Of that relaxation, 0.09 eV is the correction for the cell's size, mostly for the ions' polarisation beyond it. The motion and its forces are only those within the cell. By the forces that set off that motion, the phonons' mean energy is 12 meV, and so the Huang–Rhys factor is 39. That makes the band 0.17 eV wide at half its height in the cold, and 0.36 eV at 300 K. The two states' parabolas cross 0.17 eV up, which is the classical barrier to capture without light. Any error in HSE06's gap passes into these energies. This capture is at the level (0/−1), 0.52 eV above the valence-band top and 1.01 eV below the conduction-band bottom. That isn't among the levels above, since the state at a charge of 0 misses being stable by 0.24 eV where it comes nearest. In that state, with one unpaired electron and 51% of the atoms' spin on one As, it has 5 Bi at 2.78 to 3.38 Å and 1 Se at 3.37 Å, where Se had 5 Bi at 2.80 to 3.50 Å and 1 Se at 3.46 Å. Stiff modes rule the phonons' mean energy, so the Huang–Rhys factor is a lower bound. In our tests in GaN, this method's emission peaks were 0.15 to 0.9 eV too low.", "With the Fermi level less than 0.39 eV above the valence-band top, or less than 0.07 eV below the conduction-band bottom, its energy is below zero, so it would form until it had pushed the Fermi level back.", "The remaining notes are on the crystal's structure and ground state.", "The crystal lies 11 meV per atom above another structure of this formula, a measured one (COD 9011965) in space group R-3m.", "The ground state's band edges weren't searched for again with spin–orbit coupling, so its gap with that may be too wide."]}, "run_times": {"this_property": ["Our DFT code, r²SCAN single point (20 atoms, 20 k-points): 21 s on 4 vCPUs (AMD EPYC).", "Our DFT code, r²SCAN single point (20 atoms, 84 k-points): 16 s on 16 vCPUs (AMD EPYC).", "Our DFT code, r²SCAN single point with band energies, 4 runs (20 atoms, 20 k-points): from 13 s (bands at 22 k-points) to 20 s (bands at 55 k-points) on 16 vCPUs (AMD EPYC), summing to 68 s.", "Our DFT code, r²SCAN single point with band energies (20 atoms, 32 k-points, bands at 4 k-points): 22 s on 4 vCPUs (AMD EPYC).", "Our DFT code, HSE06 single point with band energies (20 atoms, 32 k-points, bands at 5 k-points): 4.8 min on 32 vCPUs (AMD EPYC).", "Our DFT code, r²SCAN DFPT Γ-point phonons, permittivity and Born charges with their ground state (20 atoms, 40 k-points, further k-points of its own for the field's response): 4.8 min on 16 vCPUs (AMD EPYC).", "pydefect, finite-size charge corrections, 19 runs: 2 to 3 s each on 4 vCPUs, summing to 41 s.", "Its runs, timed or not, include those on the perfect crystal, and any on an element, but not those behind its hull of competing phases."]}}